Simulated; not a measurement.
{"series": "Sb adatoms on θ-TaN(0001), with different endings", "what_changes": "the surface's ending", "about": "These values are gathered from the members' own records, and the series may have further members that aren't given here. A pair of members is compared in the methods that have both. The methods disagree on it if two put it in opposite orders, each by more than any stated margin, and it's otherwise too close to tell if one is within that margin. Signs are counted likewise. A percentage is null where the mean size is within the margin. Agreement between methods doesn't show that they're right.", "quantities": [{"quantity": "barrier for hopping, in the easiest direction, in eV", "methods_and_checks": ["Plane-wave PAW in the DFT code. Sites and paths were searched on a learned potential that was corrected to each member's first method, and were converged in every semilocal one, while any hybrid's values are single points. A barrier for hopping is the highest saddle on the lowest route that was found from the adatom's lowest site to a copy of it, less that site's energy. On flat faces, mostly of metals, r²SCAN+rVV10's barriers have a median error of 26% against 87 measurements, which misses our mark of 20%. Only 9 of them weren't on metals."], "members": [{"member": "bare θ-TaN(0001), ending in Ta", "note": "Its own record lists a doubt.", "rev-vdW-DF2": 0.519, "r²SCAN+rVV10": 0.47, "RPBE": 0.465}, {"member": "θ-TaN(0001), with a full layer of NH in the places of the next N", "note": "Its own record lists a doubt, and the adatom is only metastable on the surface. The search's lowest site opens no bond of the surface's caps. A separate start, with the atom inside one of the surface's bonds to H, ended with one N–H bond open, 0.41 eV lower in rev-vdW-DF2. So any barriers are those of a metastable adatom, and the barrier to that reaction wasn't calculated. Any adsorption energy in this series is that of the opened structure.", "rev-vdW-DF2": 0.364, "r²SCAN+rVV10": 0.288, "RPBE": 0.362}], "agreement": {"margin": 0.02, "all methods": {"on_each_member's_sign": {"agree": 2, "disagree": 0}, "on_each_pair's_order": {"agree": 1, "disagree": 0}}, "r²SCAN+rVV10 against rev-vdW-DF2": {"on_each_member's_sign": {"agree": 2, "disagree": 0}, "on_each_pair's_order": {"agree": 1, "disagree": 0}, "mean_difference": -0.0625, "mean_absolute_difference_as_percent_of_the_mean_size": 14.2, "mean_absolute_difference_in_changes_between_members_as_percent_of_their_mean_size": 17.4}, "RPBE against rev-vdW-DF2": {"on_each_member's_sign": {"agree": 2, "disagree": 0}, "on_each_pair's_order": {"agree": 1, "disagree": 0}, "mean_difference": -0.028, "mean_absolute_difference_as_percent_of_the_mean_size": 6.3, "mean_absolute_difference_in_changes_between_members_as_percent_of_their_mean_size": 33.5}}}, {"quantity": "adsorption energy, in eV", "methods_and_checks": ["Plane-wave PAW in the DFT code. Sites and paths were searched on a learned potential that was corrected to each member's first method, and were converged in every semilocal one, while any hybrid's values are single points. An adsorption energy is from the clean slab and the free atom, and is negative where the atom binds. Against 26 measured adsorption energies of metal atoms, nearly all on metals, r²SCAN+rVV10's median error is 26% (0.53 eV; always guessing the measured median gives 15%), and it binds too strongly in 21. That misses our mark of 10%."], "members": [{"member": "bare θ-TaN(0001), ending in Ta", "note": "Its own record lists a doubt.", "rev-vdW-DF2": -5.068, "r²SCAN+rVV10": -5.103, "RPBE": -4.388}, {"member": "θ-TaN(0001), with a full layer of NH in the places of the next N", "note": "Its own record lists a doubt, and the adatom is only metastable on the surface. The search's lowest site opens no bond of the surface's caps. A separate start, with the atom inside one of the surface's bonds to H, ended with one N–H bond open, 0.41 eV lower in rev-vdW-DF2. So any barriers are those of a metastable adatom, and the barrier to that reaction wasn't calculated. Any adsorption energy in this series is that of the opened structure.", "rev-vdW-DF2": -1.457, "r²SCAN+rVV10": -1.307, "RPBE": -0.645}], "agreement": {"margin": 0.02, "all methods": {"on_each_member's_sign": {"agree": 2, "disagree": 0}, "on_each_pair's_order": {"agree": 1, "disagree": 0}}, "r²SCAN+rVV10 against rev-vdW-DF2": {"on_each_member's_sign": {"agree": 2, "disagree": 0}, "on_each_pair's_order": {"agree": 1, "disagree": 0}, "mean_difference": 0.0575, "mean_absolute_difference_as_percent_of_the_mean_size": 2.8, "mean_absolute_difference_in_changes_between_members_as_percent_of_their_mean_size": 5.1}, "RPBE against rev-vdW-DF2": {"on_each_member's_sign": {"agree": 2, "disagree": 0}, "on_each_pair's_order": {"agree": 1, "disagree": 0}, "mean_difference": 0.746, "mean_absolute_difference_as_percent_of_the_mean_size": 22.9, "mean_absolute_difference_in_changes_between_members_as_percent_of_their_mean_size": 3.7}}}]}